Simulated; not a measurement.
{"property": "core-level binding energies and their shifts (XPS)", "surface": "α-cristobalite SiO₂(101) with 4.9 single silanols per nm²", "species": "LaCp3 (tris(cyclopentadienyl)lanthanum), adsorbed whole. Its La is bonded to 1 O of the surface.", "structure_from": "r²SCAN+rVV10 in our DFT code relaxed it, after a search with a learned potential. It's the lowest structure found in which the adsorbate stays whole, and its reactions, which may lead lower, weren't searched for. In that functional it lies at -1.59 eV from the clean slab and the free adsorbate.", "series": ["Core levels after adsorption of the compounds MCp3 on α-cristobalite SiO₂(101) with 4.9 single silanols per nm², changing the central atom M", "Core levels after adsorption of LaCp3 on the metals, nitrides and oxides that meet in selective deposition, changing the surface"], "slab": "The slab was cut from the bulk crystal, with two sheets of tetrahedra. Its lowest layers are held at the bulk's places, and their cut bonds are capped with H. Its top was annealed with the learned potential PET-MAD-S 1.6, and r²SCAN+rVV10 then chose among several forms. Here its cell has 64 O, 32 Si, 31 H, La and 15 C in all, on 1.63 nm², which makes 0.61 of the added species per nm².", "definition": "A binding energy is the energy that takes one electron out of that atom's core shell, with the other electrons relaxed and the nuclei held, as in the main line of an X-ray photoelectron spectrum (XPS). It counts from the clean face's vacuum level, with the substrate's own lines held where they are on the clean face, as spectra are aligned in practice. A measured spectrum counts from the sample's Fermi level, and so lies several eV lower, so it's the distances between the lines here, the substrate's included, that compare with one. A shift is this line less the other, so that a positive one is a higher binding energy. Its initial-state part is the change in the depth of the shell's Kohn–Sham level without a hole, and its final-state part is the rest, which is negative where the hole is better screened. Satellites, multiplets and vibrations are left out.", "method": "Plane-wave PAW DFT in VASP 6.6.1, in r²SCAN, HSE06 and PBEsol, all on that one structure, with a cutoff of 450 eV, real-space projectors, Gaussian smearing of 0.05 eV, the Γ point, and the Coulomb kernel cut off across the vacuum. The PAW files are O, Si_GW, H, La and C. Each energy is the difference of two self-consistent total energies, with and without the hole (ΔSCF). The hole is spherical and has no spin, and the rest of the core is frozen. The runs have no spin. The electron leaves the slab. Our own classical correction turns the thin slab, with a hole in every cell, into a thick solid with one hole. It treats the hole as a charge in a layered dielectric (after Komsa and Pasquarello, Phys. Rev. Lett. 110, 095505, 2013), whose permittivity is the slab's own answer to a field in r²SCAN. With a hole the bands' fillings are held, with few or no empty bands, so VASP's warnings of too few bands and of their order are expected. The energy is minimised until a step gains under 3 meV, or for at most 16 steps (twice, if those still gain over 30), in PBEsol from the ground state's orbitals, and then in each other functional from the last one's. That aims at the state which grows out of the ground state, though where the hole pulls an empty level down, electrons can drift into it. Charges are Bader's, from critic2, and count the hole's own. They're only a rough guide to a shift, since a hole makes its atom's basin swell, and the border between two atoms of one element moves easily. So a species' gain of Bader electrons overstates what the hole draws from the slab, most of all where its atom is bonded to the surface. A bond here is a distance within about 0.4 Å of the sum of two covalent radii.", "scale": "The calculation gives only differences, so each functional is made to match one measured line of each element, which no shift depends on: C 1s at 290.84 eV in CH4 gas (as given by Wang and Chong, 2025); O 1s at 539.9 eV in H2O gas (as given by Ozaki et al., 2016); Si 2p3/2 at 107.1 eV in SiH4 gas (our estimate from the 107.3 eV that Ozaki et al., 2016 give for Si 2p, which we take for the doublet's centre).", "known_errors": "Our lab check was on OH, water and small molecules on oxides, half of them on TiO₂. r²SCAN missed 14 measured shifts between two lines of one element in one sample by 0.30 eV on average, or 11% of their mean size (HSE06 by 0.31 eV and PBEsol by 0.29 eV), and by 1.1 at most, and had the right sign in 14 of the 14 of 0.2 eV or more. It missed 4 distances between lines of unlike elements by 0.34 eV on average, or 0.16% (HSE06 by 0.26 eV and PBEsol by 0.53 eV), and by 0.5 at most. That met our own marks. It had no case like this one, with such a species on this sort of substrate, so these values' errors may be larger. On the molecules by which we chose the PAW files, r²SCAN's shifts differed on average from those of all-electron PySCF, whose whole core relaxes, by 0.05 eV for C (1%; 10 molecules; 0.03 eV in the final-state part alone), 0.03 eV for O (2%; 8 molecules; 0.05 eV in the final-state part alone) and 0.18 eV for Si (7%; 6 molecules; 0.11 eV in the final-state part alone). In tests on a few insulators and semiconductors, a line moved by 0.03 eV on average and 0.16 at most with the holes twice as far apart, at the same coverage (21 holes, in PBEsol); by 0.03 eV on average and 0.10 at most with a thicker slab (9 holes, in PBEsol); by 0.01 eV on average and 0.08 at most with a finer k-mesh (15 holes, in PBEsol); by 0.03 eV on average and 0.13 at most with a cutoff of 600 eV and exact projectors (9 holes, in r²SCAN). Between our thin slabs of one compound, the distance of the substrate's own lines from each other varies by up to about 0.4 eV (0.7 in SrTiO₃). No shift of a surface species from a free molecule was checked against measurements, and such a one also has the error of the face's vacuum level. The lines are for this coverage, and include the field of the species in the other cells. In three PBEsol tests outside metals, a quarter of the coverage moved a line by 0.14 to 0.37 eV, or 14 to 27% of the species' change to the vacuum level. A line also depends on its structure: bonds 0.02 Å shorter moved one molecule's Hf 4f by 0.22 eV.", "not_calculated": "La's line, which charge transfer splits in two.", "substrate": {"about": "Its own lines are of a hole on one atom near the clean slab's middle, which is only 4 Å under its outermost atoms, moved by their initial-state shifts to the mean of that element's atoms there.", "binding_energy_eV": {"Si 2p3/2": {"r²SCAN": 108.64, "HSE06": 108.69, "PBEsol": 108.4}, "O 1s": {"r²SCAN": 537.97, "HSE06": 537.95, "PBEsol": 537.94}}, "electronic_permittivity_in_the_slab's_middle_in_r²SCAN": 2.2, "change_of_the_vacuum_level_from_the_clean_face's_in_r²SCAN_eV": 0.01}, "lines": [{"line": "C 1s", "atom": "C1", "which_is": "C in LaCp3, bonded to H, 2 C and La", "atoms_like_it_with_itself": 15, "bond_lengths_ang": {"H": [1.08], "C": [1.41, 1.41], "La": [2.87]}, "height_over_the_clean_face's_outermost_heavy_atom_ang": 3.5, "doubt": "Its energy was slow to settle, probably as electrons drifted into a level that the hole pulls down. So every functional's value may include some or all of that transfer, and a measured line may be split, or lie higher. ", "binding_energy_eV": {"r²SCAN": 289.11, "HSE06": 289.15, "PBEsol": 289.2}, "shifts": [{"from": "free LaCp3's C bonded to H, 2 C and La", "eV": {"r²SCAN": -0.52, "HSE06": -0.53, "PBEsol": -0.54}, "initial-state_part_in_r²SCAN_eV": 0.02, "final-state_part_in_r²SCAN_eV": -0.54}], "in_r²SCAN": {"bader_charge_without_and_with_the_hole_e": [-0.21, -1.26], "species'_gain_of_bader_electrons_with_the_hole": 0.07, "range_of_the_like_atoms'_initial-state_shifts_from_this_one_eV": [-0.15, 0.12], "correction_for_the_hole's_images_already_included_eV": 2.32}}, {"line": "O 1s", "atom": "O2", "which_is": "surface O bonded to H and Si, and to La of the species", "atoms_like_it_with_itself": 1, "bond_lengths_ang": {"H": [0.97], "Si": [1.64], "species La": [2.64]}, "height_over_the_clean_face's_outermost_heavy_atom_ang": 0.1, "binding_energy_eV": {"r²SCAN": 538.75, "HSE06": 538.74, "PBEsol": 538.66}, "shifts": [{"from": "the substrate's own line", "eV": {"r²SCAN": 0.78, "HSE06": 0.79, "PBEsol": 0.72}, "initial-state_part_in_r²SCAN_eV": 0.72, "final-state_part_in_r²SCAN_eV": 0.06}], "in_r²SCAN": {"bader_charge_without_and_with_the_hole_e": [-1.49, null], "correction_for_the_hole's_images_already_included_eV": 2.16}}], "agreement_of_the_functionals": {"shifts_whose_sign_they_agree_on": 2, "shifts_whose_sign_they_disagree_on": 0, "their_mean_span": "0.05 eV, or 7% of the shifts' mean size"}, "clean_face's_top_atoms'_binding_energies_in_r²SCAN_eV": ["O bonded to H and Si, 0.3 Å deep: 538.52", "O bonded to 2 Si, 1.3 Å deep: 538.13", "O bonded to 2 Si, 1.9 Å deep: 538.04", "O bonded to 2 Si, 2.9 Å deep: 537.98"], "structure": {"about": "In Å, with z along the outward normal. The atoms with lines are numbered, and the rest of the species and the slab's nearest atoms follow.", "cell_ang": [[12.857, 0.0, 0.0], [-2.052, 12.692, 0.0], [0.0, 0.0, 24.0]], "atoms": ["C1 0.00 0.00 0.00", "O2 0.48 -3.20 -3.48", "La 1.23 -2.35 -1.10", "C 4.06 -2.90 -1.31", "C 3.96 -1.97 -0.26", "C 3.56 -0.73 -0.81", "C 3.39 -0.90 -2.20", "C 3.70 -2.26 -2.51", "H 4.35 -3.94 -1.22", "H 4.18 -2.15 0.78", "H 3.40 0.19 -0.26", "H 3.04 -0.15 -2.89", "H 3.66 -2.71 -3.49", "C 0.37 0.41 -1.30", "C -0.41 -0.31 -2.22", "C -1.29 -1.16 -1.49", "C -1.04 -0.95 -0.12", "H 0.40 0.39 0.93", "H 1.12 1.15 -1.55", "H -0.36 -0.21 -3.30", "H -1.98 -1.88 -1.90", "H -1.54 -1.45 0.70", "C 0.09 -4.97 -0.91", "C 1.47 -5.14 -0.64", "C 1.74 -4.53 0.60", "C 0.53 -3.97 1.08", "C -0.49 -4.25 0.15", "H -0.45 -5.39 -1.76", "H 2.19 -5.66 -1.26", "H 2.69 -4.49 1.10", "H 0.40 -3.44 2.02", "H -1.53 -3.98 0.23", "H 0.17 -4.12 -3.43", "Si 0.50 -2.50 -4.97", "H 5.31 -0.56 -3.18", "H -2.70 0.01 -2.81", "H -3.61 -2.58 -3.68", "O -0.87 -1.71 -5.28", "H 1.42 -6.54 -3.51", "O 1.73 -1.47 -4.92", "O 0.55 -6.51 -3.91", "O 0.65 -3.65 -6.09", "O 4.24 -1.38 -5.74", "O 2.93 0.84 -5.47", "O -3.28 -3.47 -3.84", "O -3.41 -0.03 -3.47", "O 3.80 -6.36 -3.50", "O 2.85 -4.81 -5.31", "O -1.96 1.71 -4.86", "O 5.83 -0.18 -3.91", "O 5.44 -4.69 -4.86", "Si 2.78 -0.71 -5.89", "H 3.28 2.88 -3.56", "O 2.36 2.88 -3.86", "O 0.55 1.89 -5.57", "H 4.19 -7.22 -3.30"]}, "run_times": ["the ground state of a slab in VASP, in PBEsol and then r²SCAN and then HSE06, with its answer to a field (143 atoms): 2,283 s on 16 vCPUs (AMD EPYC).", "a core hole of a slab in VASP, in PBEsol and then r²SCAN and then HSE06, 2 runs (143 atoms): 1,324 to 1,543 s each on 16 vCPUs (Intel Xeon)."]}